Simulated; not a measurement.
{"step": "Co(iPr-amd)2* → Co(iPr-amd)* + iPr-amd*", "covered_by": "H*, 9 in the cell, or 6.1 a nm²", "abbreviations": {"iPr-amd": "N,N'-diisopropylacetamidinate, C8H17N2"}, "face": "CoSi₂(111)", "about": "Part of a network of reactions for the thermal atomic layer deposition of CoSi2 on itself. The slab was cut from the crystal at rev-vdW-DF2's lattice (a = 5.349 Å), and is 10.7 Å thick, with its lowest 50% of atoms held and Si outermost. In rev-vdW-DF2 it had the lowest surface energy of 18 endings of 9 low-index faces that aren't polar, each in its smallest cell, at chemical potentials midway between those of the film's equilibria with its two neighbouring solids. In rev-vdW-DF2's tests of this slab with Cl, CO and an adatom, a finer k-mesh than the energies' moved an energy of adsorption by up to 0.02 eV (1.6%), a wider cell (where the site was the same) by 0.01 eV (1.2%), and more held layers by 0.09 eV (7.5%), where the percentages are of those energies' mean size.", "method": "Plane-wave PAW DFT in our DFT code. rev-vdW-DF2 made the structures and vibrations, from starts that learned potentials proposed, and r²SCAN+rVV10, optB88-vdW and RPBE are single points on those structures. optB88-vdW is close kin to rev-vdW-DF2, so their agreement shows little. RPBE has no dispersion, so it binds large fragments too weakly, to the slab and to each other. A star marks what is adsorbed. Energies are electronic, with no zero-point energy unless they say so. PET-MAD ran with D3 dispersion. The slab is Co48Si96, with its lowest 72 atoms held, in a cell of 1.49 nm² by 30 Å, with a dipole correction. Its k-mesh is 2×2 shifted for structures and 3×3 shifted for energies, which are extrapolated from a Gaussian smearing of 0.2 eV. Each energy had a search for lower electronic states. rev-vdW-DF2's also tested for a magnet, and the other methods have spin only where it found one. In a bond or a structure the slab's atoms are marked (s) and the layer's (l), and z is from the slab's highest atom under the layer alone. Atoms count as bonded within 1.22 times the sum of their covalent radii plus 0.1 Å, and hollows of different stacking aren't told apart. Wavenumbers are with the slab held still, so by the reduced mass the stretch of a bond to one of its atoms is too low, by up to about half where that atom is much the lighter. The layer is held still too, so the stretch of a heavy atom's bond to one of its light atoms can be several times too low. The layer's copies are spectators, and whatever the equation names is added to them. Every structure has that same count, which stay whole on the slab but are arranged anew, and its energy is taken against the layer alone, as its own search arranged it, which needn't be the lowest way. What is added can squeeze the spectators into the rest of a small cell, which can cost more than on a wide face at this coverage. Only a metal atom that is added, bare or in a complex, may bond to spectators, and not if one of its ligands is their like. Any other bond to one counts as another species, and so as another step. Whether such a layer would form, or last at a process's temperature, isn't tested here. Each reactant and product is at its lowest found, in a cell of its own with the whole layer. But Co(iPr-amd)2* was sought by landing the free molecule, so a lower form may lie behind a barrier. A path may pass through such a form, and the values still count from the given one.", "the_layer_alone_in_rev-vdW-DF2": {"copies_by_their_bonds": {"H to 1 Co and 1 Si": 9}}, "search": "The learned potential PET-MAD began 64 scans, tried tops in 128 further arrangements of the spectators, and refined the lowest. A further search put DFT's top on the clean face among the spectators. Another search began from a low pose of Co(iPr-amd)2* that DFT had relaxed. DFT tried only the lowest few paths, and a lower one may exist. Moves between sites, of the spectators too, are taken to be faster than the step.", "known_errors": ["Against 15 barriers of small molecules on Ru, Rh, Ir and NiAl, derived from measurements (three are those of functionals that match molecular beams, one of them RPBE), the mean absolute error was 0.41 eV (46% of the mean size) in rev-vdW-DF2, 0.50 (55%) in r²SCAN+rVV10, 0.35 (39%) in optB88-vdW and 0.16 (18%) in RPBE. On average rev-vdW-DF2 put the 7 from the gas 0.56 eV (77%) too low, the 5 splittings on the surface 0.29 eV (31%) too low and the 3 recombinations 0.28 eV (22%) too high. In rev-vdW-DF2, 29 differences between them of over 0.2 eV (0.87 on average) were 58% off, and 86% had the right sign. So rev-vdW-DF2 missed our pass mark (0.2 eV and 25%, with differences under 50% off and 85% right in sign). RPBE met it. Trends between faces are barely tested. No measured case had a halogen, a precursor or a large ligand, or was on Mo or a silicide.", "In all 26 whole reactions that were checked against tabulated enthalpies (of metal halides, carbonyls and RuO₄), all four methods put the way from the gaseous precursor to the film too far uphill, by a mean 1.6 to 1.9 eV a molecule (47% to 57% of the mean size). Their spread doesn't show this error, and how it's shared among the steps is unknown.", "That check is of clean faces. Among spectators only two values were checked, water's binding among O on Ru and CO's barrier to burning among O on Rh (with 0.44 of a layer, against the measured 0.5), and the mean absolute error was 0.18 eV (20% of the mean size) in rev-vdW-DF2, 0.33 (37%) in r²SCAN+rVV10, 0.18 (21%) in optB88-vdW and 0.27 (30%) in RPBE. These are too few for a pass.", "A lower arrangement may exist. A fragment that is no step's reactant has seldom had such a start.", "Of 161 random states and tops on covered faces, a search twice as long from another seed found one lower by over 0.1 eV for 29 (18%), by 1.12 eV at most, and only a higher one for 25. It found one for 1 of the 2 that had none.", "In 14 random cases with no spin in the narrower cells, VASP's r²SCAN+rVV10 gave the saddles' heights over their two ends within 0.008 eV of this program's on average (1.0% of their mean size), and 0.04 eV at worst."], "outcome": "The top is a saddle that was converged on DFT's forces, with a negative curvature along its mode. DFT relaxations from its two sides gave the structures before and after it. Those could stop at 0.05 eV/Å, so either may be a shelf and no true minimum.", "top_above_the_reactants_eV": {"covered": {"rev-vdW-DF2": 0.41, "r²SCAN+rVV10": 0.56, "optB88-vdW": 0.45, "RPBE": 0.43, "range": "0.15 eV, 32% of their mean size (0.15 eV without RPBE)"}}, "top_above_the_free_molecule_eV": {"covered": {"rev-vdW-DF2": -1.59, "r²SCAN+rVV10": -1.41, "optB88-vdW": -1.83, "RPBE": 2.05, "range": "3.88 eV, 226% of their mean size (0.42 eV without RPBE)", "signs": "differ, but only by RPBE's"}}, "rates": {"about": "By transition-state theory, at kT/h over the highest in free energy of the top and the two sides, with no tunnelling, diffusion or count of equivalent paths. Where two fragments meet, a constant is per site, and is to be multiplied by both coverages. The adsorbate's atoms vibrate harmonically on a rigid slab, with imaginary modes and those under 50 cm⁻¹ raised to that, which understates the entropy of what is loosely bound. They leave out the layer's own vibrations and the entropy of its arrangements. The products apart have no energy here, so no rise to them is counted.", "°C": [200, 300, 400], "forward": {"rev-vdW-DF2_zero_point_change_to_the_top_eV": 0.0, "rev-vdW-DF2_prefactor_over_the_top_at_300_°C_per_s": "1.8e+12", "log10_rate_constant_per_s": {"rev-vdW-DF2": [7.9, 8.6, 9.2], "r²SCAN+rVV10": [6.3, 7.3, 8.1], "optB88-vdW": [7.4, 8.3, 8.9], "RPBE": [7.7, 8.5, 9.1], "range": [1.6, 1.3, 1.1], "range_without_RPBE": [1.6, 1.3, 1.1]}}, "from_the_gas": {"about": "Of an ideal gas that is trapped at every collision, and then either leaves or takes this step, on 15 sites a nm². It assumes a free way to where the path begins, which may be a ready hole in the layer, so the real chance may be orders of magnitude lower.", "collisions_per_site_and_s_at_10_Pa": [4400.0, 4000.0, 3700.0], "log10_chance_per_collision_if_the_way_in_is_free": {"rev-vdW-DF2": [0.0, 0.0, -0.1], "r²SCAN+rVV10": [0.0, 0.0, -0.6], "optB88-vdW": [0.0, 0.0, 0.0], "RPBE": [-33.3, -29.3, -26.5], "range": [33.3, 29.3, 26.5], "range_without_RPBE": [0.0, 0.0, 0.6]}}}, "in_rev-vdW-DF2": {"apart": {"Co(iPr-amd)2*": "Co to 1 Co and 2 Si; N to 1 Si (×2)"}, "along_the_path": {"before": {"eV_against_the_top_on_the_structures_mesh": -0.43, "parting_Co1–N18_Å": 1.98, "bonded": "Co to 1 Co and 2 Si; N to 1 Si (×2)"}, "top": {"eV_against_the_top_on_the_structures_mesh": 0.0, "parting_Co1–N18_Å": 2.54, "bonded": "Co to 1 Co and 3 Si; N to 1 Si (×2)"}, "after": {"eV_against_the_top_on_the_structures_mesh": -1.09, "parting_Co1–N18_Å": 4.03, "bonded": "Co to 3 Co and 4 Si; N to 1 Si (×2)"}}, "at_the_top": {"bonds_to_the_slab_Å": {"Co1–Si(s)": [2.25, 2.39, 2.79], "Co1–Co(s)": [2.58], "N7–Si(s)": [1.86], "N34–Si(s)": [1.87]}, "own_bonds_Å": {"C2–C6": 1.53, "C6–N7": 1.41, "N7–C8": 1.51, "C8–C10": 1.54, "C8–C14": 1.53, "C6–N18": 1.31, "N18–C19": 1.49, "C19–C21": 1.54, "C19–C25": 1.52, "C29–C33": 1.51, "C33–N34": 1.39, "N34–C35": 1.5, "C35–C37": 1.54, "C35–C41": 1.53, "Co1–N45": 2.06, "C33–N45": 1.3, "N45–C46": 1.49, "C46–C48": 1.53, "C46–C52": 1.54}, "bader_charge_e": -1.06, "bader_charges_e": {"Co1": 0.39, "C2": 0.01, "C6": 0.96, "N7": -1.31, "C8": 0.3, "C10": 0.02, "C14": 0.01, "N18": -1.07, "C19": 0.34, "C21": 0.03, "C25": 0.01, "C29": 0.01, "C33": 1.0, "N34": -1.33, "C35": 0.33, "C37": 0.01, "C41": 0.02, "N45": -1.14, "C46": 0.33, "C48": 0.03, "C52": 0.01}, "work_function_eV": {"the_layer_alone": 4.53, "with_it": 3.37}, "moment_of_the_cell_μB": 1.84, "wavenumbers_cm-1": "111i 53 60 62 71 79 81 101 109 119 133 135 143 150 157 160 162 171 176 186 196 197 204 211 215 230 236 256 263 273 279 284 299 318 332 336 341 341 368 372 386 404 418 434 443 455 491 494 503 517 553 562 588 648 702 774 783 789 807 864 865 890 900 902 906 909 916 925 928 934 939 965 981 997 998 1001 1012 1076 1085 1087 1093 1099 1118 1119 1125 1134 1142 1145 1150 1208 1252 1280 1281 1283 1302 1318 1331 1333 1337 1339 1341 1342 1344 1350 1358 1359 1362 1367 1376 1412 1418 1419 1422 1423 1427 1429 1430 1434 1436 1438 1443 1443 1449 1450 1453 1456 1458 1465 1475 1484 1559 2838 2913 2931 2931 2932 2939 2940 2943 2944 2945 2945 2949 2950 2974 2993 2999 2999 3000 3002 3004 3005 3007 3007 3008 3022 3024 3026 3032 3035 3040 3056 3065 3070 3100", "to_the_nearest_spectators_Å": ["H36–H(l) 2.05", "H5–H(l) 2.14", "H4–H(l) 2.16"]}}, "notes": ["Each method takes the free molecule at its own lowest spin, with 1 unpaired electron in rev-vdW-DF2, but 3 in r²SCAN+rVV10 and 3 in RPBE. On the surface they all began from rev-vdW-DF2's spin, so one that favours another may bind it too weakly, by up to several tenths of an eV.", "In RPBE the reactant lies above the free molecule at this structure, so barriers and rates from that state mean little there."], "doubts": ["The barrier to getting through the layer from the gas has no estimate here, and may be what limits this step."], "run_times": ["a search for a fragment's layers with the learned potential PET-MAD (179 atoms): 4,039 s on 16 vCPUs (Intel Xeon).", "anneals by molecular dynamics, and relaxations with a learned potential, and not DFT (153 atoms): 108 s on one shared H100.", "relaxations with a learned potential, and not DFT (153 atoms): 1 s on one shared H100.", "rev-vdW-DF2 relaxation of a slab in our DFT code, 4 runs (153 atoms): 73 to 354 s each on 16 vCPUs (AMD EPYC, Intel Xeon).", "rev-vdW-DF2 single point on a slab in our DFT code, with a search for lower electronic states, 3 runs (153 atoms): 43 to 1,277 s each on 16 vCPUs (Intel Xeon).", "a search for a fragment's poses with the learned potential PET-MAD (199 atoms): 2,814 s on 16 vCPUs (AMD EPYC).", "a search for a step's saddles with the learned potential PET-MAD, 6 runs (199 to 208 atoms): 1,946 to 16,126 s each on 16 vCPUs (AMD EPYC, Intel Xeon).", "a search for a fragment's poses among spectators with the learned potential PET-MAD (208 atoms): 1,398 s on 16 vCPUs (Intel Xeon).", "rev-vdW-DF2 search for a saddle and its ends in our DFT code, with the learned potential PET-MAD choosing the steps, 3 runs (208 atoms): 957 to 7,493 s each on 16 vCPUs (AMD EPYC, Intel Xeon).", "r²SCAN+rVV10 single point on a slab in our DFT code, with a search for lower electronic states (153 atoms): 252 s on 16 vCPUs (AMD EPYC).", "optB88-vdW single point on a slab in our DFT code, with a search for lower electronic states (153 atoms): 73 s on 16 vCPUs (AMD EPYC).", "RPBE single point on a slab in our DFT code, with a search for lower electronic states (153 atoms): 84 s on 16 vCPUs (AMD EPYC).", "rev-vdW-DF2 single point on a slab in our DFT code, with a search for lower electronic states (208 atoms): 396 s on 32 vCPUs (AMD EPYC).", "r²SCAN+rVV10 single point on a slab in our DFT code, with a search for lower electronic states (208 atoms): 545 s on 32 vCPUs (AMD EPYC).", "optB88-vdW single point on a slab in our DFT code, with a search for lower electronic states (208 atoms): 385 s on 32 vCPUs (AMD EPYC).", "RPBE single point on a slab in our DFT code, with a search for lower electronic states (208 atoms): 254 s on 32 vCPUs (AMD EPYC).", "rev-vdW-DF2 force constants of an adsorbate by finite differences in our DFT code, 10 runs (208 atoms): 1,421 to 2,851 s each on 16 vCPUs (AMD EPYC, Intel Xeon)."]}